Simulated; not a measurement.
{"formula": "Sc2Au2SnSi", "space_group": "Pm", "property": "relaxed structure and formation energy", "method": {"name": "r²SCAN", "program": "our DFT code", "known_error": "On alloys and other crystals with few anions or none in our tests, it missed measured formation enthalpies by 0.05 eV per atom and volumes by 1.5% on average. Its competing phases and elements may have used any of our builds. Put on one zero, their energies agreed within 0.13 meV per atom in nine of ten, but about one magnetic run in fifty ended in another state."}, "notes": ["A learned potential took the relaxation's first steps, and DFT finished it. No distortion of lower symmetry was looked for, except any that an order of spins or orbitals brings, so the crystal may be unstable against one.", "The values with spin–orbit coupling rest on a further run, with no atom moved. All the others leave it out. In our tests on six compounds, our DFT code and VASP differed by 0.01 eV per atom on average in the coupling's effect on the formation energy.", "The hull is built from a list of measured and predicted phases of these elements, in the same method. Most of those were relaxed by a learned potential and then loosely by DFT, which in a few left the potential's cell as it was.", "In our tests the cohesive energies of 22 transition metals missed by 0.4 eV per atom on average, and a compound carries its elements' errors in proportion.", "A label such as Sc1 counts that element's sites, in the structure's order.", "The formation energy is relative to hcp Sc (ferromagnetic in r²SCAN, unlike the real metal; the moments lower that metal by about 40 meV per Sc atom), fcc Au, grey Sn and diamond Si.", "Our list of phases has no other structure of this formula, so none was compared.", "Its band edges weren't searched for again with spin–orbit coupling, so its gap with that may be too wide. Its two gaps alone don't show whether spin–orbit coupling has inverted the bands.", "In an intermetallic compound, boride, carbide or silicide of a transition metal, the gap in r²SCAN can be too wide as well as too narrow.", "With spin–orbit coupling a gap in r²SCAN is usually too narrow, unless the bands are inverted, so it needn't be nearer the real one than the gap without."], "caution": "Some of these results are doubtful; see the notes after them.", "structure": {"cell": {"a": 10.932, "b": 4.467, "c": 10.933, "beta": 109.47}, "sites": [["Sc", "1a", 0, 0, 0], ["Sc", "1a", 0.2444, 0, 0.7324], ["Sc", "1a", 0.4879, 0, 0.486], ["Sc", "1a", 0.7358, 0, 0.2387], ["Sc", "1b", 0.1175, 0.5, 0.3666], ["Sc", "1b", 0.3679, 0.5, 0.1181], ["Sc", "1b", 0.6248, 0.5, 0.8664], ["Sc", "1b", 0.8596, 0.5, 0.608], ["Au", "1a", 0.2472, 0, 0.4862], ["Au", "1a", 0.4885, 0, 0.2448], ["Au", "1a", 0.7554, 0, 0.0007], ["Au", "1a", 0.992, 0, 0.7398], ["Au", "1b", 0.1209, 0.5, 0.1261], ["Au", "1b", 0.37, 0.5, 0.8524], ["Au", "1b", 0.6053, 0.5, 0.6043], ["Au", "1b", 0.8552, 0.5, 0.353], ["Sn", "1a", 0.4938, 0, 0.9883], ["Sn", "1a", 0.7407, 0, 0.7393], ["Sn", "1a", 0.9891, 0, 0.4861], ["Sn", "1b", 0.1196, 0.5, 0.8662], ["Si", "1a", 0.2431, 0, 0.2424], ["Si", "1b", 0.3671, 0.5, 0.6111], ["Si", "1b", 0.6129, 0.5, 0.3628], ["Si", "1b", 0.8699, 0.5, 0.1174]], "relaxed_in": "r²SCAN", "before_relaxation": {"source": "a calculated one from the Open Quantum Materials Database", "space_group": "Pm", "cell": {"a": 11.003, "b": 4.497, "c": 11.005, "beta": 109.49}, "sites": [["Sc", "1a", 0, 0, 0], ["Sc", "1a", 0.2432, 0, 0.7308], ["Sc", "1a", 0.4861, 0, 0.4852], ["Sc", "1a", 0.7341, 0, 0.2383], ["Sc", "1b", 0.115, 0.5, 0.3651], ["Sc", "1b", 0.3676, 0.5, 0.117], ["Sc", "1b", 0.6246, 0.5, 0.8663], ["Sc", "1b", 0.8579, 0.5, 0.6074], ["Au", "1a", 0.245, 0, 0.4841], ["Au", "1a", 0.4871, 0, 0.2442], ["Au", "1a", 0.7553, 0, 0.0008], ["Au", "1a", 0.991, 0, 0.7396], ["Au", "1b", 0.1209, 0.5, 0.1256], ["Au", "1b", 0.3693, 0.5, 0.8506], ["Au", "1b", 0.6034, 0.5, 0.6036], ["Au", "1b", 0.8533, 0.5, 0.3522], ["Sn", "1a", 0.4931, 0, 0.9874], ["Sn", "1a", 0.7394, 0, 0.7389], ["Sn", "1a", 0.9875, 0, 0.4856], ["Sn", "1b", 0.1192, 0.5, 0.8657], ["Si", "1a", 0.242, 0, 0.2412], ["Si", "1b", 0.3647, 0.5, 0.6091], ["Si", "1b", 0.6114, 0.5, 0.3622], ["Si", "1b", 0.8693, 0.5, 0.1168]]}}, "values": {"formation_energy_eV_per_atom": -0.778, "energy_above_hull_meV_per_atom": 50, "cohesive_energy_eV_per_atom": 4.58, "band_gap_eV": 0.33, "gap_is_direct": true, "least_direct_gap_eV": 0.33, "density_g_per_cm3": 8.32, "volume_Å3_per_atom": 20.97, "magnetic_order": "none", "formation_energy_with_spin_orbit_eV_per_atom": -0.813, "band_gap_with_spin_orbit_eV": 0.18, "least_direct_gap_with_spin_orbit_eV": 0.18, "dimensions_of_bonding": 3, "is_polar": true, "nearest_neighbours_Å": {"Au–Si": 2.63, "Sc–Au": 2.63, "Au–Sn": 2.75}, "neighbours": {"Sc1": "4 Au (1 at 2.68, 2 at 2.72 and 1 at 2.82 Å), 3 Si (1 at 3.06 and 2 at 3.14 Å) and 3 Sn (2 at 3.18 and 1 at 3.28 Å)", "Sc2": "4 Au (1 at 2.70, 2 at 2.72 and 1 at 2.79 Å), 2 Si at 3.12 Å and 4 Sn (1 at 3.17, 1 at 3.19 and 2 at 3.21 Å)", "Sc3": "4 Au (1 at 2.63, 1 at 2.64 and 2 at 2.68 Å), 5 Si (1 at 3.08, 2 at 3.13 and 2 at 3.15 Å) and 1 Sn at 3.19 Å", "Sc4": "4 Au (3 at 2.68 and 1 at 2.73 Å), 2 Sn at 3.11 and 3.16 Å and 4 Si (2 at 3.14 and 2 at 3.19 Å)", "Sc5": "4 Au (1 at 2.64, 2 at 2.73 and 1 at 2.82 Å), 4 Si (1 at 3.12, 1 at 3.14 and 2 at 3.16 Å) and 2 Sn at 3.14 Å", "Sc6": "4 Au (3 at 2.73 and 1 at 2.91 Å), 3 Si (1 at 3.09 and 2 at 3.15 Å) and 3 Sn (1 at 3.16 and 2 at 3.19 Å)", "Sc7": "4 Au (1 at 2.74, 2 at 2.79 and 1 at 2.80 Å), 4 Sn (2 at 3.11 and 2 at 3.18 Å) and 2 Si at 3.13 and 3.24 Å", "Sc8": "4 Au (2 at 2.77 and 2 at 2.79 Å), 1 Si at 3.10 Å and 5 Sn (2 at 3.16, 2 at 3.17 and 1 at 3.27 Å)", "Au1, Au2 and Au5": "4 Sc at 2.63 to 2.73 Å, 3 Si at 2.65 to 2.72 Å and 1 Sn at 2.82 to 2.84 Å", "Au3, Au7 and Au8": "2 Si at 2.63 to 2.69 Å, 4 Sc at 2.68 to 2.82 Å and 2 Sn at 2.80 to 2.82 Å", "Au4": "4 Sn (3 at 2.75 and 1 at 2.76 Å) and 4 Sc (3 at 2.79 and 1 at 2.82 Å)", "Au6": "1 Si at 2.63 Å, 4 Sc (2 at 2.72, 1 at 2.74 and 1 at 2.91 Å) and 3 Sn (2 at 2.77 and 1 at 2.79 Å)", "Sn1, Sn2, Sn3 and Sn4": "4 Au at 2.75 to 2.84 Å and 6 Sc at 3.11 to 3.28 Å", "Si1, Si2, Si3 and Si4": "4 Au at 2.63 to 2.72 Å and 6 Sc at 3.06 to 3.24 Å"}, "lowest_mixture_of_other_formulas": [{"formula": "ScAuSi", "space_group": "P-6m2", "share_of_atoms": 0.5, "formation_energy_eV_per_atom": -0.805, "structure_is_from": "the Materials Project"}, {"formula": "ScAuSn", "space_group": "F-43m", "share_of_atoms": 0.5, "formation_energy_eV_per_atom": -0.852, "structure_is_from": "the Materials Project"}], "energy_above_that_mixture_meV_per_atom": 50}, "notes_on_the_results": {"notes": ["With a gap as narrow as this crystal's, r²SCAN can put the wrong valley lowest, as it does in Ge.", "No moments survive from a start with parallel spins.", "The band gap is direct, at Γ. The conduction bands are as low at the zone-boundary point k = (0, 0.5, 0), to within 0.01 eV. Here k is in the reciprocal axes of the conventional cell."]}, "run_times": {"relaxation_and_ground_state": ["The learned potential PET-MAD, first guess at the structure, which DFT may not use (24 atoms): 14 s on 4 vCPUs (AMD EPYC).", "Our DFT code, r²SCAN single point, 4 runs (24 atoms): from 21 s (24 k-points, spin-polarised, light settings) to 47 s (96 k-points) on 16 vCPUs (Intel Xeon), summing to 2.2 min.", "Our DFT code, r²SCAN single point, 2 runs (24 atoms, 24 k-points): 38 s (light settings) and 50 s on 4 vCPUs (Intel Xeon).", "Our DFT code, r²SCAN relaxation (24 atoms, 40 k-points, 4 steps): 34 s on 16 vCPUs (Intel Xeon).", "Our DFT code, r²SCAN single point with band energies, 2 runs (24 atoms, 48 k-points): 14 s (bands at 19 k-points) and 82 s (bands at 98 k-points) on 16 vCPUs.", "Our DFT code, r²SCAN+SOC single point with band energies (24 atoms, 24 k-points, bands at 12 k-points): 35 s on 16 vCPUs (AMD EPYC).", "Together these used 86 vCPU-minutes."]}}